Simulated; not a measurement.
{"formula": "Sr2CaPt7B2", "space_group": "R-3m", "property": "plasma frequency and Fermi velocity", "method": {"name": "r²SCAN", "program": "The DFT code and BoltzTraP2 26.3.1", "known_error": "In our tests on 28 metals, its plasma frequencies missed the measured ones by 13% in the median and were mostly too high, most of all in the magnets Fe and FeSn, at 1.7 and 2.6 times the measured."}, "notes": ["BoltzTraP2 interpolated the bands from 2128 irreducible k-points. The sums over the Fermi surface are at 300 K, without spin–orbit coupling. The plasma frequency is Drude's, unscreened. All electrons are taken to have one mean free path λ, which isn't calculated. Correlations that make electrons heavier are left out."], "values": {"plasma_frequency_eV": 3.08, "rms_fermi_velocity_1e5_m_per_s": 5.92, "resistivity_times_mean_free_path_1e-16_ohm_m2": 32.9, "lowest_plasma_frequency_eV": 2.39, "highest_plasma_frequency_eV": 4.13, "resistivity_times_mean_free_path_along_best_axis_1e-16_ohm_m2": 20.0, "resistivity_times_mean_free_path_along_worst_axis_1e-16_ohm_m2": 48.4}, "structure": {"cell": {"a": 5.548, "c": 23.117}, "sites": [["Sr", "6c", 0, 0, 0.143], ["Ca", "3a", 0, 0, 0], ["Pt", "3b", 0, 0, 0.5], ["Pt", "18h", 0.1649, 0.8351, 0.3974], ["B", "6c", 0, 0, 0.3309]], "relaxed_in": "r²SCAN", "starting_structure": "a calculated one from the Open Quantum Materials Database"}, "ground_state": {"method": "r²SCAN", "program": "dft", "energy_above_hull_meV_per_atom": 0, "magnetic_order": "none"}, "notes_on_the_results": {"notes": ["The plasma frequency is 2.39 eV in the ab plane and 4.13 along c, with a root mean square of 3.08. On their own k-mesh, these sums have 0.18 states per eV and atom at the Fermi level.", "The resistivity times λ is 48.4 × 10⁻¹⁶ Ω m² in the ab plane and 20.0 along c, with a harmonic mean of 32.9."]}, "run_times": {"this_property": ["r²SCAN single point with band energies (12 atoms, 196 k-points, bands at 48 k-points): 19 s on 4 vCPUs (AMD EPYC).", "r²SCAN single point with band energies, 9 runs (12 atoms, 196 k-points): from 9 s (bands at 132 k-points) to 30 s (bands at 1,064 k-points) on 16 vCPUs (AMD EPYC), summing to 3.2 min.", "BoltzTraP2, band interpolation and Boltzmann transport, 5 runs (12 atoms): from 4 s (6 bands, 48 irreducible k-points) to 29 s (8 bands, 2,128 irreducible k-points) on 4 vCPUs (AMD EPYC), summing to 52 s.", "Together these used 56 vCPU-minutes."]}}